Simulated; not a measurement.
{"formula": "MgFe2O4", "space_group": "Imma", "property": "relaxed structure and ground state", "method": {"name": "PBEsol", "program": "dft", "in_general": "The crystal is relaxed with density functional theory in a plane-wave PAW code, using PBEsol, a GGA functional, with spin. DFT starts from a learned potential's guess (PET-MAD or PET-OMat) where that lies near the starting structure, and from the starting structure too where the guess goes far. A few collinear magnetic orders are tried wherever a moment survives, and the relaxation keeps the starting symmetry unless such an order lowers it. All this is at 0 K, for perfectly ordered crystals, without zero-point energy, spin–orbit coupling, a Hubbard U or long-range dispersion forces.", "caveats": ["The ground state's runs didn't search the filling of the open d or f shell, so a state of lower energy, perhaps with a gap, may have been missed.", "The real crystal is a cubic spinel that is mostly inverse, with Mg and Fe mixed on the octahedral sites. This is an ordered model of the wholly inverse one, in Imma, whose a and b axes lie at 45° to the cube's."]}, "values": {"volume_Å3_per_atom": 10.13, "density_g_per_cm3": 4.68, "formation_energy_eV_per_atom": -1.726, "band_gap_eV": 0.0, "magnetic_order": "ferrimagnetic", "net_spin_moment_μB_per_formula_unit": 0.22, "largest_atomic_spin_moment_μB": 3.23}, "structure": {"cell": {"a": 5.817, "b": 5.945, "c": 8.205}, "sites": [["Mg", "4a", 0, 0, 0], ["Fe", "4c", 0.25, 0.25, 0.25], ["Fe", "4e", 0, 0.25, 0.622], ["O", "8h", 0, 0.0112, 0.2523], ["O", "8i", 0.2422, 0.25, 0.016]], "relaxed_in": "PBEsol", "starting_structure": "a guess, made by putting its elements into the structure of NiFe2O4 from the Materials Project", "before_relaxation": {"space_group": "Imma", "cell": {"a": 5.936, "b": 5.939, "c": 8.341}, "sites": [["Mg", "4a", 0, 0, 0], ["Fe", "4c", 0.25, 0.25, 0.25], ["Fe", "4e", 0, 0.25, 0.6225], ["O", "8h", 0, 0.0135, 0.2477], ["O", "8i", 0.2404, 0.25, 0.0084]]}}, "notes_on_the_results": {"notes": ["Relaxed MgFe₂O₄: space group Imma, 14 atoms in the primitive cell, 10.13 Å³ per atom, 4.68 g/cm³", "Neighbours: Mg has 6 O (4 at 2.05 and 2 at 2.07 Å) [MgO₆ octahedron, angles 85 to 95°]. Fe1 has 6 O (2 at 1.92 and 4 at 2.03 Å) [FeO₆ octahedron]. Fe2 has 4 O (2 at 1.86 and 2 at 1.88 Å) [FeO₄ tetrahedron, angles 106 to 113°]. O1 has 3 Fe (1 at 1.86 and 2 at 2.03 Å) and 1 Mg at 2.07 Å. O2 has 2 Fe at 1.88 and 1.92 Å and 2 Mg at 2.05 Å. The shortest Fe–Fe distance is 2.91 Å, Mg–Fe 2.92 Å and Mg–Mg 2.97 Å.", "Formation energy: −1.726 eV per atom, from hcp Mg (space group P6_3/mmc), hcp Fe (space group P6_3/mmc, antiferromagnetic in PBEsol, unlike the real metal; PBEsol puts this form 37 meV per atom lower than bcc Fe) and O₂ molecules.", "Magnetism: ferrimagnetic, with a net moment of 0.22 μB per formula unit (μ₀M = 0.036 T). Spins are parallel out to 2.91 Å, and opposed in all of the Fe1–Fe2 pairs at 3.38 Å and in all at 3.47 Å. The moments within atomic spheres, whose radii are about 0.4 of each atom's shortest bond and so grow with it, are Fe1 −3.23, Fe2 3.22, O2 0.05 μB.", "This is the lowest state found from 26 collinear starts. On one structure close to the final one, rougher runs with fewer k-points give the states these energies in meV per Fe, by the share of pairs that are opposed: this order (none of Fe1–Fe1 at 2.91 Å, all of Fe1–Fe2 at 3.38 Å, all at 3.47 Å and none of Fe2–Fe2 at 3.59 Å), −296; none of Fe1–Fe1 at 2.91 Å, none of Fe1–Fe2 at 3.38 Å, all at 3.47 Å and half of Fe2–Fe2 at 3.59 Å, −122; all of Fe1–Fe1 at 2.91 Å, half of Fe1–Fe2 at 3.38 Å, half at 3.47 Å and half of Fe2–Fe2 at 3.59 Å, −86; parallel (1.4 to 3.3 μB on Fe), 0. With each relaxed and with the full k-points, this state lies 153 meV per Fe below parallel spins. The list leaves out further states, from −81 up.", "Band gap (PBEsol): none, as the valence and conduction bands overlap, by at least 0.57 eV. The density of states at the Fermi level, averaged over about 0.1 eV, is 0.25 per eV per atom. Its spin polarisation is 12%, in favour of the minority spin. It isn't a half-metal: the minority spin has a gap of 0.49 eV, but the Fermi level lies 0.27 eV below it."]}, "run_times": {"this_calculation": ["The learned potential PET-OMat, first guess at the structure, which DFT may not use (14 atoms): 10 s on 4 vCPUs (AMD EPYC).", "PBEsol single point, 25 runs: from 5 s (14 atoms, 5×5×5 k-mesh, light settings) to 81 s (28 atoms, 64 k-points, spin-polarised, light settings) on 4 vCPUs, summing to 10 min.", "PBEsol single point, 8 runs (spin-polarised): from 5 s (28 atoms, 64 k-points, light settings) to 51 s (14 atoms, 600 k-points) on 16 vCPUs, summing to 3.0 min.", "PBEsol relaxation, 4 runs (spin-polarised): from 12 s (14 atoms, 300 k-points, 7 steps) to 56 s (14 atoms, 300 k-points, 6 steps) on 16 vCPUs (Intel Xeon), summing to 2.4 min.", "PBEsol single point with band energies, 6 runs (14 atoms, 600 k-points, spin-polarised): from 8 s (bands at 15 k-points) to 98 s (bands at 244 k-points) on 16 vCPUs, summing to 3.4 min.", "Together these used 3.0 vCPU-hours."]}}